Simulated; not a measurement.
{"formula": "Ba3CrN3", "space_group": "P6_3/m", "property": "plasma frequency and Fermi velocity", "method": {"name": "r²SCAN", "program": "The DFT code and BoltzTraP2 26.3.1", "known_error": "In our tests on 28 metals, its plasma frequencies missed the measured ones by 13% in the median and were mostly too high, most of all in the magnets Fe and FeSn, at 1.7 and 2.6 times the measured."}, "notes": ["BoltzTraP2 interpolated the bands from 1476 irreducible k-points. The sums over the Fermi surface are at 300 K, without spin–orbit coupling. The plasma frequency is Drude's, unscreened. All electrons are taken to have one mean free path λ, which isn't calculated. Correlations that make electrons heavier are left out."], "caution": "Some of these results are doubtful; see the notes after them.", "values": {"plasma_frequency_eV": 1.27, "rms_fermi_velocity_1e5_m_per_s": 3.44, "resistivity_times_mean_free_path_1e-16_ohm_m2": 111, "lowest_plasma_frequency_eV": 0.35, "highest_plasma_frequency_eV": 2.14, "resistivity_times_mean_free_path_along_best_axis_1e-16_ohm_m2": 39.1, "resistivity_times_mean_free_path_along_worst_axis_1e-16_ohm_m2": null}, "structure": {"cell": {"a": 8.344, "c": 5.439}, "sites": [["Ba", "6h", 0.3614, 0.0795, 0.25], ["Cr", "2c", "1/3", "2/3", 0.25], ["N", "6h", 0.1353, 0.68, 0.25]], "relaxed_in": "r²SCAN", "starting_structure": "a calculated one from the Materials Project"}, "ground_state": {"method": "r²SCAN", "program": "dft", "energy_above_hull_meV_per_atom": 0, "magnetic_order": "none"}, "notes_on_the_results": {"notes": ["The plasma frequency is 0.35 eV in the ab plane and 2.14 along c, with a root mean square of 1.27.", "The resistivity times λ is 1400 × 10⁻¹⁶ Ω m² in the ab plane and 39.1 along c, with a harmonic mean of 111. A product of over 999 isn't given as a value, since it is only rough, and the k-mesh's noise can make it far too low.", "A check of the slopes at some points suggests that the interpolation makes the plasma frequency about 5% too high.", "Its free electrons move almost only along one direction. Such a metal often opens a gap by a Peierls distortion, which needs a larger cell or less symmetry than the relaxation allows.", "In this method it has few carriers, whose number rests on a slight overlap of the bands, so these figures are only rough.", "The remaining notes are on the crystal's structure and ground state.", "The ground state's bands, in r²SCAN, touch or overlap only slightly, and that functional can close a real gap."]}, "run_times": {"this_property": ["r²SCAN single point with band energies, 9 runs (14 atoms, 175 k-points): from 4 s (bands at 40 k-points) to 57 s (bands at 546 k-points) on 16 vCPUs, summing to 3.5 min.", "BoltzTraP2, band interpolation and Boltzmann transport, 5 runs (14 atoms, 2 bands): from 2 s (40 irreducible k-points) to 11 s (1,476 irreducible k-points) on 4 vCPUs (Intel Xeon), summing to 20 s.", "Together these used 57 vCPU-minutes."]}}